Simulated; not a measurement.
{"formula": "CsEu(BH4)3", "space_group": "P2_12_12", "property": "electric field gradients and quadrupole couplings", "method": {"name": "r²SCAN", "program": "dft", "known_error": "In our tests on 74 crystals, none a known magnet or with a U, 83 quadrupole couplings lay typically 10% from the measured ones, but small ones can be far off, and in four salts with nearly degenerate d orbitals Fe's Mössbauer splittings were mostly 1.6 to 3 times too large."}, "notes": ["The gradients are for atoms at rest. Vzz is the tensor's principal value of largest size. A coupling is the size of eQVzz/h, for the isotope's tabulated quadrupole moment Q (Stone, IAEA, INDC(NDS)-0833, 2021). A site's number counts its element's sites in the structure's order.", "Spin–orbit coupling is left out, which can move the gradients at and beside Eu. In our tests it moved some heavy elements' by next to nothing, and Bi's in Bi₂Se₃ by over half.", "We haven't compared a gradient at Eu with measurement, so the known error doesn't cover it.", "The gradients are those of the magnetic state, whose order, uneven filling of the orbitals or slight distortion can give a site a gradient or an asymmetry that the structure's symmetry forbids. Where it makes a site's atoms differ, the largest is given. An NQR line leaves out the hyperfine field of that order, which would split it.", "Our tests had no ²H.", "The remaining notes are on the crystal's structure and ground state.", "r²SCAN can make the volume of a compound of divalent Eu 5% too small.", "r²SCAN puts europium's filled 4f states too high, so the real gap may be much wider than r²SCAN's.", "r²SCAN can choose the wrong magnetic order, or give one to a crystal that really has none."], "caution": "The crystal's structure or ground state is in some doubt; see the notes after the results.", "values": {"sites": {"Cs": {"Vzz_1e21_V_per_m2": 2.8, "asymmetry": 0.6, "isotope": "133Cs", "quadrupole_coupling_size_MHz": 0.232, "highest_NQR_line_MHz": 0.048}, "Eu": {"Vzz_1e21_V_per_m2": 2.34, "asymmetry": 0.44, "isotope": "151Eu", "quadrupole_coupling_size_MHz": 51.1, "highest_NQR_line_MHz": 14.8}, "B1": {"Vzz_1e21_V_per_m2": 0.037, "asymmetry": 0.47, "Vzz_axis": "at 52° to the line to its nearest atom, an H", "isotope": "11B", "quadrupole_coupling_size_MHz": 0.036, "highest_NQR_line_MHz": 0.019}, "B2": {"Vzz_1e21_V_per_m2": 0.127, "asymmetry": 0.7, "Vzz_axis": "at 86° to the line to its nearest atom, an H", "isotope": "11B", "quadrupole_coupling_size_MHz": 0.125, "highest_NQR_line_MHz": 0.067}, "H1": {"Vzz_1e21_V_per_m2": 1.77, "asymmetry": 0.1, "isotope": "2H", "quadrupole_coupling_size_MHz": 0.122, "highest_NQR_line_MHz": 0.095}, "H2": {"Vzz_1e21_V_per_m2": 1.78, "asymmetry": 0.11, "isotope": "2H", "quadrupole_coupling_size_MHz": 0.123, "highest_NQR_line_MHz": 0.095}, "H3": {"Vzz_1e21_V_per_m2": 1.82, "asymmetry": 0.17, "isotope": "2H", "quadrupole_coupling_size_MHz": 0.126, "highest_NQR_line_MHz": 0.1}, "H4": {"Vzz_1e21_V_per_m2": 1.78, "asymmetry": 0.13, "isotope": "2H", "quadrupole_coupling_size_MHz": 0.123, "highest_NQR_line_MHz": 0.097}, "H5": {"Vzz_1e21_V_per_m2": 1.77, "asymmetry": 0.09, "isotope": "2H", "quadrupole_coupling_size_MHz": 0.123, "highest_NQR_line_MHz": 0.095}, "H6": {"Vzz_1e21_V_per_m2": 1.74, "asymmetry": 0.09, "isotope": "2H", "quadrupole_coupling_size_MHz": 0.12, "highest_NQR_line_MHz": 0.093}}}, "structure": {"cell": {"a": 7.811, "b": 8.139, "c": 6.028}, "sites": [["Cs", "2a", 0, 0, 0.0475], ["Eu", "2b", 0, 0.5, 0.4831], ["B", "2b", 0, 0.5, 0.9838], ["B", "4c", 0.19, 0.8121, 0.5653], ["H", "4c", 0.0741, 0.602, 0.0982], ["H", "4c", 0.1062, 0.4292, 0.8691], ["H", "4c", 0.0625, 0.7682, 0.6642], ["H", "4c", 0.1839, 0.2777, 0.323], ["H", "4c", 0.2019, 0.745, 0.3845], ["H", "4c", 0.1799, 0.9608, 0.5391]], "relaxed_in": "r²SCAN", "starting_structure": "a guess, made by putting other elements into another crystal's structure, and relaxing or resizing it with learned potentials"}, "ground_state": {"method": "r²SCAN", "program": "dft", "energy_above_hull_meV_per_atom": 0, "magnetic_order": "ferromagnetic", "kind_of_order_is_decided_in_this_method": false}, "notes_on_the_results": {"notes": ["By Löwdin's projections, B1's p orbital along the axis of Vzz holds 0.90 electrons, and the two across it 0.92 each on average; B2's p orbital along the axis of Vzz holds 0.90 electrons, and the two across it 0.94 each on average. These counts move charge from anions to cations, so they compare only between sites with like neighbours, and to about 0.03 electron. In our tests an imbalance of under 0.2 electron followed the gradient poorly.", "The remaining notes are on the crystal's structure and ground state.", "The magnetic order is undecided, since the lowest states are too close to rank with confidence.", "The gap depends on the order: in r²SCAN and on the same k-points, another state, with opposed spins and no net moment, has a gap that is 0.17 eV wider."]}, "run_times": {"this_property": ["r²SCAN single point with electric field gradients (34 atoms, 128 k-points, spin-polarised): 56 s on 16 vCPUs (Intel Xeon).", "r²SCAN single point (34 atoms, 128 k-points, spin-polarised): 74 s on 16 vCPUs (Intel Xeon).", "Together these used 35 vCPU-minutes."]}}